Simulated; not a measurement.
{"material": "amorphous Zr₆₆Mg₂₄Hf₁₀ oxide", "family": "amorphous high-κ oxides", "design": {"base": "Zr", "second": "Hf", "second_percent": 10, "third": "Mg", "third_percent": 24, "fourth": null, "fourth_percent": 0, "nitrogen": 0}, "nominal_atomic_percent": {"Hf": 3.62, "Mg": 8.7, "O": 63.77, "Zr": 23.91}, "method": "One cell of this glass, which learned potentials quenched from the melt and DFT then relaxed. One cell's values scatter about the glass's. Springs kept the hot anions from pairing. So fast a quench leaves more disorder than a real glass has, and the composition may really crystallise or unmix. VASP then calculated the cells in r²SCAN+rVV10 at one k-point, without spin. A cell counts as relaxed if no force is over 0.15 eV/Å. A learned potential proposes how the ions follow a strain or a field, and directions in which it slides are pinned. That can leave one cell's modulus a fifth too high. The moduli are Voigt's averages, an upper bound. Neighbours are counted within 1.32 times the cation's usual distance to its three nearest anions, and their means are over the cations. The mean bond length averages each kind of bond's median. The formation energy is from the elements' crystals and molecules, whose runs had their own cutoff and k-meshes, with no correction. The electrons' responses are plain r²SCAN's. The spectrum is of independent electrons on a finer mesh, with the empty bands raised by HSE06's shift. Tauc's line is fitted where α is 30,000 to 200,000 per cm, and no gap is given where it ends well below the cells' lowest transitions. The index is at 633 nm, from ε∞ in a finite field, with that spectrum's dispersion.", "check_against_measurements": {"summary": "Against measurements on dense films and bulk glasses of oxides and oxynitrides, this method's mean error, and its root-mean-square error in a change, were: density 1% low and 5% (45 cases); Young's modulus 18% low and 21% (29 cases); index 1% high and 3% (34 cases); dielectric constant κ 3% low and 37% (76 cases); Tauc gap 13% low and 23% (31 cases, and 1 with no value). Over amorphous materials of all sorts, they were 1% high and 2% for 50 bond lengths, and 1% high and 13% for 53 coordination numbers. No formation energy or thermal conductivity was compared.", "properties": {"density": {"bar": "met", "least_change_taken_as_resolved": "12%"}, "Young's modulus": {"bar": "missed, with an error in a change of 21% (23% among films), against a bar of 11% and 64% for predicting no change", "least_change_taken_as_resolved": "26%"}, "refractive index": {"bar": "missed, with an error in a change of 4.1% among films, against a bar of 3.5% and 19% for predicting no change", "least_change_taken_as_resolved": "7%"}, "dielectric constant κ": {"bar": "missed, with an error in a change of 37% (45% among films), against a bar of 15% and 90% for predicting no change", "least_change_taken_as_resolved": "57%"}, "Tauc gap": {"bar": "missed, with an error in a change of 23%, against a bar of 9% and 39% for predicting no change", "least_change_taken_as_resolved": "26%"}, "mean bond length": {"bar": "missed, with an error in a change of 2.7% among films, against a bar of 2% and 22% for predicting no change", "least_change_taken_as_resolved": "4%"}, "mean coordination number": {"bar": "missed, with an error in a change of 13% (15% among films), against a bar of 10% and 69% for predicting no change", "least_change_taken_as_resolved": "17%"}}}, "known_limit": "In the comparison with measurements, five of nine films with much La or Zr had a calculated κ of 1.6 to 1.8 times the measured one, though two of LaLuO₃ had a third too little. So a rise in κ that comes from adding either may not be real.", "atoms_in_the_cell": {"Hf": 3, "Mg": 9, "O": 63, "Zr": 24}, "density_g_per_cm3": 5.385, "youngs_modulus_gpa": 121.059, "mean_coordination": 6.056, "mean_bond_length_angstrom": 2.102, "formation_energy_ev_per_atom": -3.516, "bulk_modulus_gpa": 114.926, "shear_modulus_gpa": 45.702, "failures": [], "structure_from_the_learned_potential": {"cubic_cell_side_angstrom": 10.711, "positions_angstrom": {"Hf": [[1.659, 3.331, 2.601], [9.145, 1.577, 0.931], [7.329, 9.127, 9.628]], "Mg": [[4.789, 6.85, 9.429], [2.866, 6.049, 6.468], [7.516, 6.187, 5.245], [5.867, 8.93, 3.744], [1.797, 5.844, 10.311], [7.35, 5.888, 8.474], [3.12, 2.929, 5.929], [3.818, 1.095, 9.103], [0.32, 6.559, 2.483]], "O": [[4.542, 1.992, 4.727], [6.374, 7.902, 5.39], [5.317, 1.935, 2.3], [9.791, 2.952, 7.43], [6.952, 0.429, 9.262], [1.627, 3.198, 7.191], [1.645, 9.554, 10.04], [7.753, 10.432, 0.759], [10.15, 1.916, 4.982], [3.418, 6.945, 0.206], [5.131, 4.954, 9.041], [9.012, 6.122, 1.992], [3.818, 10.056, 7.53], [1.046, 0.296, 7.594], [9.358, 9.969, 4.67], [0.206, 4.637, 3.225], [6.831, 2.091, 6.449], [2.042, 1.556, 9.897], [5.439, 4.819, 1.506], [6.331, 9.852, 7.177], [9.097, 8.953, 8.62], [0.925, 5.692, 6.312], [2.66, 9.679, 2.216], [0.401, 1.971, 1.541], [5.248, 10.138, 2.228], [4.302, 2.025, 7.401], [9.294, 6.034, 8.671], [4.931, 2.246, 10.242], [10.41, 10.189, 0.923], [7.434, 5.584, 10.579], [7.232, 3.458, 8.779], [4.995, 7.46, 2.469], [0.485, 4.407, 9.756], [2.755, 1.63, 2.084], [4.407, 9.938, 4.887], [0.867, 7.592, 8.684], [2.209, 6.943, 3.015], [1.8, 10.684, 4.501], [9.275, 3.69, 1.175], [0.85, 8.743, 6.199], [2.209, 4.712, 1.199], [0.279, 6.791, 0.444], [4.351, 10.363, 10.478], [6.952, 5.451, 3.422], [7.576, 8.343, 2.891], [3.633, 4.26, 3.353], [6.318, 7.646, 8.375], [8.596, 8.07, 0.324], [7.288, 2.371, 0.646], [3.314, 7.654, 5.417], [9.154, 4.796, 5.139], [8.867, 7.463, 6.029], [8.814, 0.822, 2.8], [5.949, 8.067, 0.159], [6.778, 5.254, 6.718], [6.852, 10.568, 4.768], [4.095, 4.584, 6.247], [3.508, 7.364, 7.974], [0.082, 8.391, 3.195], [9.69, 1.561, 9.669], [7.488, 2.946, 3.742], [8.835, 0.384, 6.745], [1.717, 3.015, 4.593]], "Zr": [[8.2, 1.751, 8.206], [4.879, 8.324, 6.734], [6.079, 3.815, 10.506], [0.247, 0.164, 5.771], [0.645, 2.645, 8.804], [3.907, 0.572, 3.332], [10.364, 6.917, 7.2], [7.954, 9.246, 6.09], [1.96, 8.614, 4.208], [5.543, 3.587, 3.312], [10.423, 8.565, 10.206], [9.515, 5.337, 10.686], [7.008, 6.844, 1.627], [0.153, 3.767, 5.739], [2.016, 9.241, 8.003], [3.618, 5.863, 2.121], [4.104, 8.797, 0.993], [5.976, 0.77, 0.658], [5.257, 0.645, 6.253], [8.212, 1.337, 4.744], [5.605, 3.849, 7.315], [1.607, 0.454, 0.812], [9.169, 9.5, 2.57], [8.842, 4.446, 3.162]]}}, "structure_relaxed_by_dft": {"cubic_cell_side_angstrom": 10.681, "positions_angstrom": {"Hf": [[1.655, 3.305, 2.585], [9.121, 1.571, 0.928], [7.264, 9.122, 9.569]], "Mg": [[4.76, 6.816, 9.406], [2.886, 6.006, 6.425], [7.499, 6.188, 5.233], [5.855, 8.91, 3.748], [1.779, 5.843, 10.257], [7.334, 5.859, 8.457], [3.122, 2.894, 5.922], [3.813, 1.099, 9.089], [0.318, 6.536, 2.477]], "O": [[4.548, 1.987, 4.733], [6.371, 7.885, 5.39], [5.298, 1.962, 2.31], [9.78, 2.94, 7.378], [6.912, 0.468, 9.237], [1.651, 3.236, 7.171], [1.651, 9.507, 10.016], [7.723, 10.387, 0.727], [10.126, 1.919, 4.921], [3.395, 6.922, 0.2], [5.085, 4.923, 9.017], [8.988, 6.11, 1.99], [3.82, 10.025, 7.516], [1.061, 0.316, 7.573], [9.34, 9.953, 4.663], [0.214, 4.605, 3.261], [6.815, 2.093, 6.446], [2.037, 1.55, 9.874], [5.429, 4.838, 1.52], [6.337, 9.813, 7.219], [9.019, 8.945, 8.535], [0.95, 5.681, 6.265], [2.64, 9.641, 2.219], [0.394, 1.941, 1.557], [5.23, 10.121, 2.232], [4.289, 2.018, 7.391], [9.271, 6.02, 8.642], [4.908, 2.246, 10.224], [10.368, 10.147, 0.908], [7.404, 5.568, 10.551], [7.223, 3.476, 8.766], [4.965, 7.447, 2.466], [0.473, 4.389, 9.717], [2.763, 1.619, 2.053], [4.398, 9.91, 4.89], [0.844, 7.575, 8.643], [2.195, 6.912, 3.02], [1.829, 10.675, 4.486], [9.266, 3.675, 1.191], [0.865, 8.734, 6.174], [2.161, 4.708, 1.185], [0.269, 6.785, 0.438], [4.333, 10.34, 10.452], [6.921, 5.438, 3.435], [7.546, 8.313, 2.878], [3.584, 4.225, 3.315], [6.283, 7.593, 8.346], [8.547, 8.031, 0.276], [7.273, 2.381, 0.657], [3.332, 7.623, 5.397], [9.14, 4.82, 5.135], [8.862, 7.449, 5.981], [8.756, 0.806, 2.782], [5.912, 8.043, 0.147], [6.768, 5.242, 6.698], [6.83, 10.531, 4.795], [4.127, 4.55, 6.15], [3.482, 7.331, 7.952], [0.082, 8.367, 3.196], [9.667, 1.565, 9.639], [7.464, 2.944, 3.75], [8.833, 0.407, 6.725], [1.735, 2.957, 4.576]], "Zr": [[8.182, 1.764, 8.187], [4.877, 8.284, 6.725], [6.05, 3.818, 10.498], [0.266, 0.182, 5.74], [0.661, 2.629, 8.76], [3.889, 0.583, 3.335], [10.337, 6.874, 7.149], [7.961, 9.227, 6.122], [1.97, 8.584, 4.195], [5.514, 3.586, 3.375], [10.358, 8.532, 10.153], [9.487, 5.32, 10.657], [6.962, 6.813, 1.619], [0.178, 3.759, 5.691], [2.013, 9.21, 7.985], [3.593, 5.835, 2.1], [4.086, 8.766, 0.994], [5.955, 0.785, 0.675], [5.249, 0.622, 6.262], [8.19, 1.333, 4.739], [5.598, 3.83, 7.293], [1.606, 0.43, 0.808], [9.141, 9.463, 2.568], [8.81, 4.438, 3.17]]}}, "run_times": ["melt and quench on the learned potential PET-MAD-S 1.6 (with VASP's single points, to correct its pressure), 6 runs (99 to 102 atoms): 5,035 to 9,952 s each on 4 vCPUs (AMD EPYC).", "r²SCAN+rVV10 relaxation in VASP, 6 runs (99 to 102 atoms): 313 to 1,169 s each on 16 vCPUs (AMD EPYC).", "r²SCAN response to a field in VASP, 4 runs (99 to 102 atoms): 1,232 to 2,165 s each on 16 vCPUs (AMD EPYC).", "r²SCAN+rVV10 force constants in VASP, 4 runs (99 to 102 atoms): 496 to 1,170 s each on 16 vCPUs (AMD EPYC, Intel Xeon).", "r²SCAN+rVV10 elastic constants in VASP, 6 runs (99 to 102 atoms): 787 to 1,152 s each on 16 vCPUs (AMD EPYC).", "HSE06 levels in VASP, 4 runs (99 to 102 atoms): 205 to 308 s each on 16 vCPUs (AMD EPYC).", "r²SCAN optical spectrum in VASP, 4 runs (99 to 102 atoms): 595 to 1,046 s each on 16 vCPUs (AMD EPYC)."]}